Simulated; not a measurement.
{"formula": "YAuGe", "space_group": "P6_3mc", "property": "surface energy and work function", "of": {"face": "(1 0 -1 2)", "terminations": ["half a plane of Au, with Ge at 0.40 Å and 2 Y at 0.62 Å beneath it as cut", "half a plane of Au, with Ge at 1.38 Å beneath it as cut"]}, "method": {"name": "r²SCAN on a slab", "program": "dft", "known_error": "In our r²SCAN tests, work functions were 0.2 eV too low on average and up to 0.7 (37 faces of 16 crystals), and five elements' mean surface energies within 21% of measurement; compounds' are untested."}, "notes": ["The surface stress is rough: in our test on one face of a metal, it went from 0.8 to 1.9 N/m with the mesh and the thickness.", "The cut leaves half of one plane on each side, and a face that ends in a whole plane can have very different values.", "The slab's two sides differ, so its energy and stress are their means, and any pair of numbers is in the order of the terminations.", "The slab is bare and stoichiometric. A learned potential (PET-OMat) chose its cut and starting positions, from which r²SCAN relaxed it, with its middle held. A reconstruction may have been missed, and no other thickness was tried.", "The values leave out spin–orbit coupling."], "caution": "The crystal's structure or ground state is in some doubt; see the notes after the results.", "structure": {"cell": {"a": 4.422, "c": 7.414}, "sites": [["Y", "2a", 0, 0, 0], ["Au", "2b", "1/3", "2/3", 0.2163], ["Ge", "2b", "1/3", "2/3", 0.7914]], "relaxed_in": "r²SCAN", "starting_structure": "a measured one from the Crystallography Open Database", "slab": {"atoms": 60, "thickness_A": 13.3, "surface_cell": {"a": 8.84, "b": 10.66, "gamma": 90.0}}}, "values": {"mean_surface_energy_J_per_m2": 1.19, "work_function_eV": [3.53, 4.26], "mean_tensile_surface_stress_averaged_over_directions_N_per_m": 0.8, "outer_atoms_move_out_from_slab_middle_A": [{"Au": -0.35}, {"Au": -0.78}]}, "ground_state": {"method": "r²SCAN", "program": "dft", "energy_above_hull_meV_per_atom": 0, "magnetic_order": "none"}, "notes_on_the_results": {"notes": ["The cut breaks 14.8 Y–Au (3.01 to 3.31 Å), 12.7 Y–Ge (2.99 to 3.34 Å) and 5.3 Au–Ge (2.61 Å) bonds per nm², besides 3.2 Au–Ge (3.15 Å) contacts, for the two new faces together.", "Another cut of this face gives 1.14 J/m², as the mean of its two sides.", "The remaining notes are on the crystal's structure and ground state.", "Learned potentials relaxed some other structures of this formula and put them higher, and DFT didn't calculate them, so one may still be lower.", "Spin–orbit coupling takes the ground state's density of states at the Fermi level from 0.13 to 0.10 per eV per atom."]}, "run_times": {"this_property": ["The learned potential PET-OMat, first guess at the structure, which DFT may not use (6 atoms): 6 s on 4 vCPUs (AMD EPYC).", "The learned potential PET-OMat, screening and relaxations of candidate slabs, 3 runs (at most 112 atoms): from 30 s (1 face) to 3.1 min (12 faces) on 16 vCPUs (Intel Xeon), summing to 4.1 min.", "r²SCAN relaxation in a fixed cell, 6 runs (cell with vacuum): from 16 s (12 atoms, 81 k-points, 4 steps) to 5.1 min (60 atoms, 20 k-points, 6 steps) on 16 vCPUs (AMD EPYC), summing to 11 min.", "r²SCAN single point, 7 runs: from 30 s (12 atoms, 936 k-points) to 4.6 min (60 atoms, 42 k-points, cell with vacuum) on 16 vCPUs (AMD EPYC), summing to 12 min.", "r²SCAN single point, 4 runs: from 22 s (6 atoms, 1,521 k-points) to 3.1 min (6 atoms, 1,950 k-points) on 4 vCPUs (AMD EPYC), summing to 6.3 min.", "Together these used 7.7 vCPU-hours.", "These runs were for 6 cuts of its faces together."]}}